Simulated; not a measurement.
{"formula": "CuO", "space_group": "P4_2/mmc", "property": "core-level shift in X-ray photoemission", "of": {"line": "Cu 2p", "reference": "copper, in space group 225"}, "method": {"name": "r²SCAN without spin–orbit coupling, with a core electron lifted to the lowest empty level on one atom in a supercell of 72 atoms, and the valence electrons relaxed (ΔSCF). Our own script subtracts the reference crystal's result", "program": "VASP 6.6.1, with our DFT code and pydefect 0.10.1 for a charged supercell's images", "known_error": "Our only tests on magnets were ten lines of Fe, Co, Ni, NiO, Co₃Sn₂S₂, CuBi₂O₄ and VN (to which r²SCAN gives moments), of which divalent Cu's lay 1.9 eV below the measured one with the electron lifted as here, and the others from 0.7 below to 0.4 above, while in ionic oxides without moments most lines were about 1 eV too high."}, "notes": ["Counted from the valence band's top, as the known error's measurements of such crystals are too, a shift tells as much of that top as of the atom's charge. Counted from the Fermi level, as most spectra are, the line would lie higher by up to that top's real distance from the conduction band. The top is r²SCAN's, whose error differs between kinds of state, so a small shift between two crystals with unlike tops may be the functional's.", "A positive shift is a higher binding energy than the reference's. The initial-state part is from the level's depth in the ground state, and the screening part is positive where the hole is screened less well than in the reference. Satellites, vibrations and surfaces are left out.", "The reference was calculated at its measured structure.", "The remaining notes are on the crystal's structure and ground state.", "A real form can lie above another if it is made at high pressure or temperature. DFT can also misrank two forms, as r²SCAN puts rutile above anatase, and hcp Co above bcc.", "r²SCAN binds monovalent Cu in oxides too weakly against divalent Cu and the metal, by about 0.1 eV for each Cu atom in our test against measurement. So it makes Cu₂O unstable against CuO and Cu, though the real one is stable.", "r²SCAN can choose the wrong magnetic order, or give one to a crystal that really has none."], "caution": "Some of these results are doubtful; see the notes after them.", "values": {"binding_energy_from_the_valence_band_top_eV": 931.52, "binding_energy_shift_eV": -1.18, "initial_state_part_eV": 0.32, "screening_part_eV": -1.5, "counted_from": "the valence band's top", "reference_counted_from": "the Fermi level"}, "structure": {"cell": {"a": 2.894, "c": 5.141}, "sites": [["Cu", "2c", 0, 0.5, 0], ["O", "2e", 0, 0, 0.25]], "relaxed_in": "r²SCAN", "starting_structure": "a measured one from the Crystallography Open Database"}, "ground_state": {"method": "r²SCAN", "program": "our DFT code", "energy_above_hull_meV_per_atom": 9, "magnetic_order": "antiferromagnetic"}, "notes_on_the_results": {"notes": ["Divalent Cu's line probably comes out about 2 eV too low, so even the shift's sign may be wrong.", "The spins were started in the crystal's antiferromagnetic order. The reference, copper, is calculated with no moments allowed, so any shift includes what the moments themselves do. The calculated moment on Cu, if it is real, would split the line into a multiplet. That is left out, since the level is averaged over both spins, so a spectrum's tallest peak may lie elsewhere. The hole changes its atom's valence moment from 0.6 to 0.0 μB. A real line then has satellites, and this is the energy of its best screened part.", "In r²SCAN, whose gaps are usually too narrow, the hole pulls an empty level down to the valence band, and electrons fall into it. That makes the energy less sure than usual. With the core electron taken out, the supercell's charge then spreads through that band, and a point charge's correction for its periodic images doesn't apply. So the energy is a neutral supercell's, in which the core electron stays, and which has no such correction. That stands for photoemission with the lowered level filled, since taking an electron from the valence band's top, far from the hole, costs nothing on this scale. If a real hole pulls such a level down too, its line has satellites, and this is the energy of its best screened part.", "The level's depth is from the crystal's own cell, and the screening part from two runs of the supercell with the same settings, with the hole and without. There the hole's atom is a species of its own, and the others may have softer PAW files. The neutral supercell was run beside a charged one, and is taken since its energy is lower than that one's with the correction. Its valence band's top is placed by a further run of the crystal's own cell, with the other atoms' PAW files.", "The remaining notes are on the crystal's structure and ground state.", "Its volume ends 6% larger than in the measured structure from which it began, which is beyond the usual error.", "The crystal's relaxation began in space group C2/c with 4 atoms in the primitive cell, and ended within 0.03 Å of the higher symmetry of space group P4_2/mmc.", "The crystal lies 9 meV per atom above another structure of this formula, one from the Materials Project in space group C2/c. That structure was calculated in its measured magnetic order, which our search of orders doesn't reach.", "Without a U, the gap in r²SCAN of a compound with moments on an open d shell can be several times too narrow."]}, "run_times": {"this_property": ["Our DFT code, PBEsol+U DFPT permittivity and Born charges with their ground state (8 atoms, 392 k-points, 896-point k-mesh for the field's response in a reduced basis, spin-polarised): 9.5 min on 16 vCPUs (AMD EPYC).", "pydefect, image-charge correction: 3 s on 4 vCPUs (AMD EPYC).", "Its runs, timed or not, include those on its reference."]}}